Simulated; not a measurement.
{"formula": "CaZnSi", "space_group": "Pnma", "property": "plasma frequency and Fermi velocity", "method": {"name": "r²SCAN", "program": "The DFT code and BoltzTraP2 26.3.1", "known_error": "In our tests on 28 metals, its plasma frequencies missed the measured ones by 13% in the median and were mostly too high, most of all in the magnets Fe and FeSn, at 1.7 and 2.6 times the measured."}, "notes": ["BoltzTraP2 interpolated the bands from 1029 irreducible k-points. The sums over the Fermi surface are at 300 K, without spin–orbit coupling. The plasma frequency is Drude's, unscreened. All electrons are taken to have one mean free path λ, which isn't calculated. Correlations that make electrons heavier are left out."], "caution": "The crystal's structure or ground state is in some doubt; see the notes after the results.", "values": {"plasma_frequency_eV": 1.82, "rms_fermi_velocity_1e5_m_per_s": 4.45, "resistivity_times_mean_free_path_1e-16_ohm_m2": 70.6, "lowest_plasma_frequency_eV": 1.56, "highest_plasma_frequency_eV": 2.09, "resistivity_times_mean_free_path_along_best_axis_1e-16_ohm_m2": 56.8, "resistivity_times_mean_free_path_along_worst_axis_1e-16_ohm_m2": 88.5}, "structure": {"cell": {"a": 7.348, "b": 4.316, "c": 7.451}, "sites": [["Ca", "4c", 0.0021, 0.25, 0.2059], ["Zn", "4c", 0.1795, 0.25, 0.5803], ["Si", "4c", 0.2885, 0.25, 0.9068]], "relaxed_in": "r²SCAN", "starting_structure": "a calculated one from the Open Quantum Materials Database"}, "ground_state": {"method": "r²SCAN", "program": "dft", "energy_above_hull_meV_per_atom": 42, "magnetic_order": "none"}, "notes_on_the_results": {"notes": ["The plasma frequency is 2.09 eV along b, 1.79 along c and 1.56 along a, with a root mean square of 1.82. On their own k-mesh, these sums have 0.13 states per eV and atom at the Fermi level.", "The resistivity times λ is 56.8 × 10⁻¹⁶ Ω m² along b, 73.6 along c and 88.5 along a, with a harmonic mean of 70.6.", "The remaining notes are on the crystal's structure and ground state.", "The crystal lies 42 meV per atom above another structure of this formula, one from the Materials Project in space group P6_3/mmc."]}, "run_times": {"this_property": ["r²SCAN single point with band energies, 7 runs (12 atoms, 180 k-points): from 10 s (bands at 160 k-points) to 29 s (bands at 1,029 k-points) on 16 vCPUs (Intel Xeon), summing to 2.4 min.", "BoltzTraP2, band interpolation and Boltzmann transport, 4 runs (12 atoms): from 2 s (5 bands, 69 irreducible k-points) to 10 s (7 bands, 1,029 irreducible k-points) on 4 vCPUs (AMD EPYC), summing to 21 s.", "Together these used 39 vCPU-minutes."]}}